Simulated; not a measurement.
{"formula": "CaTa2O6", "space_group": "Fm-3m", "property": "refractive index and optical absorption", "method": {"name": "r²SCAN by independent particles, moved to HSE06's gap, without excitons, local fields, phonons or spin–orbit coupling", "program": "dft", "known_error": "In our tests on 54 crystals with direct gaps over 1.2 eV, it missed the refractive index measured below the gap by 3% on average, while Abbe numbers were about a quarter too high, and absorption near the edge was often only half the measured."}, "notes": ["The onsets share the error of HSE06's gap. In our tests on 25 oxides of early transition metals to which it gave 2 to 4 eV, HSE06 missed the measured gap, mostly an edge of absorption, by 0.4 eV on average, and was usually too wide.", "The remaining notes are on the crystal's structure and ground state.", "The gap in r²SCAN is typically 20 to 30% too narrow, by our tests.", "With spin–orbit coupling a gap in r²SCAN is usually too narrow, so it needn't be nearer the real one than the gap without."], "caution": "Some of these results are doubtful; see the notes after them.", "structure": {"cell": {"a": 7.864}, "sites": [["Ca", "4a", 0, 0, 0], ["Ta", "8c", 0.25, 0.25, 0.25], ["O", "24d", 0, 0.25, 0.25]], "relaxed_in": "r²SCAN", "starting_structure": "a calculated one from the Materials Project"}, "values": {"refractive_index_at_long_wavelengths": 2.09, "electronic_permittivity": 4.36, "refractive_index_at_589_nm": 2.15, "abbe_number": 23, "onset_of_direct_absorption_at_1_per_μm_eV": 4.36, "onset_above_band_gap_eV": 0.76, "onset_of_direct_absorption_at_10_per_μm_eV": 4.6, "direct_absorption_at_589_nm_per_μm": 0, "efficiency_of_an_ideal_solar_cell_0.5_μm_thick_by_direct_absorption_percent": 0.1}, "ground_state": {"method": "r²SCAN", "program": "dft", "energy_above_hull_meV_per_atom": 119, "magnetic_order": "none"}, "notes_on_the_results": {"notes": ["Every transition is moved up by 0.96 eV, which makes the least direct gap 3.60 eV, as in HSE06. That is also its band gap.", "The transition across r²SCAN's least direct gap, at Γ, is weak: its Kane energy 2|p|²/m is 0.03 eV, as a mean over polarisations. Several states lie at each end, and the Kane energy is summed over those at one end. The first transition at that point whose mean Kane energy is 1 eV or more lies 0.78 eV higher.", "Direct absorption that is under 1 per μm, but can still matter in a thick piece, begins at the least direct gap of 3.60 eV.", "Up to 11 eV, the mean ε₂, smoothed by 0.1 eV, has a peak of 7.1 at 7.3 eV.", "Spin–orbit coupling, which is left out, narrows the least direct gap by 0.12 eV, and may move the onsets by as much.", "The remaining notes are on the crystal's structure and ground state.", "The crystal lies 119 meV per atom above another structure of this formula, a measured one (COD 9012587) in space group Pnma."]}, "run_times": {"this_property": ["HSE06 single point (9 atoms, 4×4×4 k-mesh): 4 s on 16 vCPUs (AMD EPYC).", "r²SCAN single point with independent-particle optics (9 atoms, 5×5×5 k-mesh, 78 bands, k·p interpolation between the k-points): 29 s on 4 vCPUs (Intel Xeon).", "r²SCAN single point with independent-particle optics (9 atoms, 5×5×5 k-mesh, 1 k-point for the optics, 30 empty bands): 7 s on 4 vCPUs (Intel Xeon).", "Together these used 3.5 vCPU-minutes."]}}